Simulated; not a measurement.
{"molecule": "LaCl2(OSiMe3)", "what": "The cross section and rate for the ionisation of dichloro(trimethylsiloxo)lanthanum by electrons, with its polarisability, in the gas", "formula": "C3H9Cl2LaOSi", "ligands": {"OSiMe3": "trimethylsiloxo"}, "about": "Each species is calculated as one molecule in vacuum, in its lowest form found. Molecules are chosen to fill series, and some have never been made.", "series": ["The ions of MCl2(OSiMe3), in the gas", "The ions of LaCl2X, in the gas"], "method": {"structure": "The lowest form found of the neutral, a singlet, from starts that the learned potential OrbMol-v2 proposed. It was relaxed in ωB97X-D3(BJ), in PySCF.", "cross_section": "The binary-encounter-Bethe (BEB) model of Kim and Rudd (Phys. Rev. A 50, 3954), a formula with no fitted constant, on the binding and kinetic energies of Hartree–Fock orbitals from PySCF 2.15.1. Those are in def2-TZVP. The level with the largest share (94%) of the orbital that ωB97X-D3(BJ)'s ion lacks is moved to ωB97M-V's vertical ionisation energy, as is any that lies above that, and the others keep Hartree–Fock's energies, which are often too deep. The rates depend strongly on those levels, so they're rougher than the peak. It's the total over all the ions that a collision gives, but leaves out excitation followed by autoionisation. Orbitals of like energies are listed together. Atoms beyond Ne have that basis uncontracted, and SBKJC core potentials, after Huo and Kim (Chem. Phys. Lett. 319, 576). Ionisation from those cores is left out.", "on_G₀W₀'s_levels": "The same sum, on ωB97X-D3(BJ)'s orbitals in that basis, with their binding energies from PySCF's G₀W₀ (density-fitted, by analytic continuation), and with no level moved. Each estimates a band of the photoelectron spectrum, without spin–orbit coupling, though beyond about 20 eV a real band often breaks up into satellites. Levels that DFT puts deeper than 40 eV only keep DFT's energies, and are marked so. A level's make-up is Löwdin's, in the free atoms' orbitals.", "dipole_and_polarisability": "ωB97M-V without its VV10 term, in PySCF, with all electrons in x2c-TZVPPall and diffuse functions. The polarisability is the electronic part alone, from the dipole in small static fields."}, "checks_against_measurements": ["On 1 measured peak cross section of a transition metal's compound, BEB on Hartree–Fock's levels is off by 0.30 Å² (2.0%), but that is too few to judge. BEB on G₀W₀'s levels is off by 9.7%.", "The rates, and the cross sections away from the peak, aren't checked.", "On 23 measured first photoelectron bands of transition metals' compounds (mostly closed shells), G₀W₀ is off by a mean of 0.25 eV (2.6%) and at most 0.7 eV, which passes the limit of 5% that was set beforehand. Their deeper levels aren't checked.", "On 16 measured polarisabilities (of hydrides, halides, three metallocenes and OsO4), ωB97M-V is off by a mean of 0.31 Å³ (3.6%), which passes the limit of 6% that was set beforehand, as do its trends. It had no case like this one, so this counts as unchecked."], "vertical_ionisation_energy_eV": {"ωB97M-V": 10.06, "PBE0-D3(BJ)": 9.58, "r²SCAN-D4": 9.2, "B2GP-PLYP-D3(BJ)": 10.09, "CCSD(T)": 10.22}, "Hartree–Fock_orbitals_[binding_eV,kinetic_eV,electrons]": [[11.3, 34.9, 4, "moved to the ionisation energy"], [11.8, 22.8, 6], [12.0, 21.5, 2], [12.2, 24.6, 2], [12.7, 23.1, 2], [13.7, 42.7, 4], [14.0, 39.2, 2], [14.4, 26.6, 2], [14.9, 27.7, 4], [15.4, 26.0, 6], [17.5, 36.2, 2], [25.1, 33.0, 4], [26.1, 30.7, 2], [26.6, 21.0, 2], [27.3, 21.2, 2], [28.7, 26.9, 2], [29.3, 21.8, 2], [30.2, 17.9, 2], [35.2, 65.9, 2], [49.7, 17.1, 2], [304.7, 435.9, 6], [558.4, 794.4, 2]], "BEB_cross_section_Å²": {"12 eV": 0.563, "15 eV": 3.27, "20 eV": 9.09, "30 eV": 16.7, "50 eV": 23.0, "70 eV": 24.3, "100 eV": 23.5, "200 eV": 18.4, "500 eV": 10.7, "1000 eV": 6.44}, "its_peak": {"eV": 72, "Å²": 24.3}, "BEB_rate_coefficient_for_Maxwellian_electrons_m³_per_s": {"kT = 2 eV": {"value": 4.9e-16, "with_the_methods'_highest_and_lowest_ionisation_energies": [4.7e-16, 6.5e-16]}, "kT = 3 eV": {"value": 4.5e-15, "with_the_methods'_highest_and_lowest_ionisation_energies": [4.4e-15, 5.3e-15]}, "kT = 5 eV": {"value": 3.1e-14, "with_the_methods'_highest_and_lowest_ionisation_energies": [3.1e-14, 3.4e-14]}, "kT = 10 eV": {"value": 1.7e-13, "with_the_methods'_highest_and_lowest_ionisation_energies": [1.7e-13, 1.8e-13]}}, "on_G₀W₀'s_levels": {"G₀W₀_levels_[binding_eV,kinetic_eV,electrons,make-up]": [[10.4, 38.3, 4, "50% C 2p, 24% O 2p"], [11.0, 23.3, 6, "93% Cl 3p"], [11.3, 22.0, 2, "85% Cl 3p"], [11.4, 24.9, 2, "75% Cl 3p"], [11.8, 23.1, 2, "86% Cl 3p"], [12.3, 42.4, 4, "51% O 2p"], [12.7, 42.6, 2, "38% O 2p, 32% C 2p"], [13.7, 27.3, 2, "58% C 2p, 40% H 1s"], [14.0, 27.4, 4, "56% C 2p, 34% H 1s"], [14.5, 25.5, 6, "55% C 2p, 30% H 1s"], [15.9, 33.9, 2, "34% C 2p, 27% O 2p"], [22.1, 33.8, 4, "51% C 2s, 37% H 1s"], [22.9, 31.4, 2, "48% C 2s, 32% H 1s"], [23.0, 18.1, 4, "78% Cl 3s"], [25.7, 36.4, 2, "61% La 5p"], [26.9, 23.9, 2, "95% La 5p"], [27.0, 20.3, 2, "79% La 5p"], [29.7, 58.4, 2, "60% O 2s, 24% La 5p"], [44.9, 17.3, 2, "97% La 5s", "DFT's"], [278.9, 435.5, 6, "99% C 1s", "DFT's"], [522.2, 793.8, 2, "100% O 1s", "DFT's"]], "BEB_cross_section_Å²": {"12 eV": 0.852, "15 eV": 4.42, "20 eV": 10.9, "30 eV": 19.4, "50 eV": 26.0, "70 eV": 27.1, "100 eV": 26.0, "200 eV": 20.2, "500 eV": 11.6, "1000 eV": 7.0}, "its_peak": {"eV": 70, "Å²": 27.1}, "BEB_rate_coefficient_for_Maxwellian_electrons_m³_per_s": {"kT = 2 eV": 6.3e-16, "kT = 3 eV": 5.6e-15, "kT = 5 eV": 3.8e-14, "kT = 10 eV": 2e-13}, "agreement": "Its first level, at 10.39 eV, is 3% above ωB97M-V's vertical ionisation energy. Its peak is 12% above that on Hartree–Fock's levels, and its rate at kT = 3 eV is 25% above theirs."}, "in_ωB97M-V": {"dipole_moment_D": 3.88, "mean_polarisability_Å³": 20.4}, "atoms_in_ωB97X-D3(BJ)_Å": "La 0.000 0.000 0.000; Cl -0.295 2.075 1.571; Cl -1.121 -2.299 0.573; C 4.514 -0.728 0.106; Si 3.506 -0.228 -1.386; C 3.688 -1.506 -2.737; C 4.072 1.443 -2.005; O 1.920 -0.129 -0.948; H 4.190 -1.708 0.495; H 5.584 -0.806 -0.147; H 4.416 0.011 0.918; H 3.349 -2.496 -2.391; H 3.092 -1.234 -3.624; H 4.739 -1.601 -3.055; H 3.483 1.762 -2.880; H 3.960 2.211 -1.222; H 5.132 1.418 -2.305", "run_times": ["ωB97X-D3(BJ) relaxations of a neutral species, with its vibrations, and its single points in four functionals and with spin–orbit coupling, and its ions at that structure, its Hartree–Fock orbitals and its dipole in small fields, in PySCF (17 atoms): 1,362 s on 8 vCPUs (AMD EPYC).", "ωB97X-D3(BJ) single points of a neutral and its cation, with the neutral's Hartree–Fock orbitals and G0W0 levels, in PySCF (17 atoms): 244 s on 8 vCPUs (AMD EPYC)."]}